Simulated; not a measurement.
{"formula": "K3Na2SnP3", "space_group": "Cmce", "property": "point defect", "of": {"defect": "Ba on K's site", "site": ["K", "8f", 0, 0.2359, 0.1802]}, "method": {"name": "HSE06 supercell at one k-point, with the atoms held where r²SCAN+rVV10 left them after a search in PBEsol, and corrected for its size", "program": "VASP 6.6.1, with our DFT code for the band gap and the permittivities, and pydefect 0.10.1 for the correction"}, "notes": ["Charges from +1 to −1 were calculated, in a supercell of 72 atoms whose images lie 10.5 Å apart. There, at one mean-value k-point, away from Γ, VASP relaxed twelve defect structures with PBEsol, and then, with r²SCAN+rVV10, the best at each charge that the defect held. A relaxation stops, often at its first step in the second functional, once it is predicted to gain under 4 meV more in the first or 8 meV in the second, and that gain is counted. One that runs out of steps may have up to 50 meV left. The size correction (after Kumagai and Oba) uses a static permittivity of 8.6 to 13.2 by axis. Of two sites it is on the one that is lowest at a charge of +1, by 0.10 eV in PBEsol. Its other charges were started only there, and on another site its levels may differ.", "Only the nearest neighbours are listed, so longer bonds may be left out.", "The remaining notes are on the crystal's structure and ground state.", "The gap in r²SCAN+rVV10 is typically 20 to 30% too narrow, by our tests."], "caution": "Some of these results are doubtful; see the notes after them.", "structure": {"cell": {"a": 19.827, "b": 6.617, "c": 14.904}, "sites": [["K", "8f", 0, 0.2359, 0.1802], ["K", "16g", 0.1673, 0.228, 0.8239], ["Na", "8d", 0.0808, 0, 0], ["Na", "8d", 0.2446, 0, 0], ["Sn", "8d", 0.4114, 0, 0], ["P", "8f", 0, 0.2043, 0.407], ["P", "16g", 0.1583, 0.2205, 0.604]], "relaxed_in": "r²SCAN+rVV10", "starting_structure": "a calculated one from the Materials Project"}, "values": {"host_band_gap_eV": 1.82, "stable_charges": [1, 0], "further_charges_may_be_stable": true, "transition_levels": [{"charges": "+1/0", "above_valence_band_eV": null, "below_conduction_band_eV": null}]}, "ground_state": {"method": "r²SCAN+rVV10", "program": "our DFT code", "energy_above_hull_meV_per_atom": 0, "magnetic_order": "none"}, "notes_on_the_results": {"notes": ["VASP then ran HSE06 on two of the defect's structures and on the perfect cell, with the atoms held. Those are the states that were stable in r²SCAN or might become so, and the hybrid hasn't tested any other charge. The valence-band top is the perfect cell's highest level, moved by r²SCAN's step from its k-point to the true top, and the gap of 1.8 eV is HSE06's by our DFT code. These values leave out spin–orbit coupling, which hardly changes the ground state's gap.", "As the Fermi level rises through the gap, the defect's charge goes from +1 to 0. (+1/0) isn't settled: at a charge of 0, the study in r²SCAN, with self-interaction taken out, traps its electron, and the hybrid binds it less than that study does, and by under 0.6 eV if at all, on a structure from that study. It isn't known whether the defect can turn negative.", "Counting from the valence-band top, the study from r²SCAN+rVV10's energies, in the same gap, has (+1/0) at 1.52 eV. That study's energy at a charge of 0 isn't plain r²SCAN's, whose self-interaction tends to spread a carrier. The trapped electron's energy is taken from its orbital, as calculated in the same structure without that carrier. Not all of that study's levels are settled.", "At a charge of +1, it has 5 P at 3.29 to 3.60 Å, 2 Na at 3.57 Å, 2 Sn at 3.73 Å and 4 K at 3.99 to 4.10 Å, where K had 5 P at 3.35 to 3.75 Å, 2 Na at 3.49 Å, 2 Sn at 3.65 Å and 4 K at 3.91 to 3.96 Å.", "With self-interaction taken out, the study in r²SCAN traps an electron 0.31 eV from the conduction-band bottom, at a charge of 0. Methods can differ by half an eV or more on such a carrier, even on one structure.", "At a charge of −1 the extra electrons spread widely from each of the search's usual starting structures that settled in PBEsol, whose conduction band lies too low. So four distorted starting structures were relaxed again at a k-point where that band lies 0.10 eV higher. None gave a settled structure with those electrons localised in the gap. A DX centre isn't ruled out.", "These further numbers aren't settled. A state at a charge of 0 isn't counted, since a carrier is bound less than in r²SCAN with its self-interaction taken out. If it is counted, then by HSE06's own states, at +1 and 0, (+1/0) lies 0.12 eV inside the conduction band.", "No starting structure put a second electron into the first one's distortion, so a state with two may lie lower than any here, which would deepen its level or add one."], "on_the_method": {"known_error": "Twenty donors' levels were 0.13 eV from measured ones on average, but the eight deeper than 0.1 eV were 0.3 off and the worst 1.2."}}, "run_times": {"this_property": ["Our DFT code, r²SCAN single point (36 atoms, 12 k-points): 25 s on 4 vCPUs (AMD EPYC).", "Our DFT code, r²SCAN single point (36 atoms, 48 k-points): 17 s on 16 vCPUs (AMD EPYC).", "Our DFT code, r²SCAN single point with band energies, 3 runs (36 atoms): from 10 s (24 k-points, bands at 4 k-points) to 27 s (12 k-points, bands at 59 k-points) on 16 vCPUs (AMD EPYC), summing to 57 s.", "Our DFT code, HSE06 single point with band energies (36 atoms, 6 k-points, bands at 2 k-points): 2.8 min on 32 vCPUs (Intel Xeon).", "Our DFT code, r²SCAN DFPT Γ-point phonons, permittivity and Born charges with their ground state (36 atoms, 16 k-points, further k-points of its own for the field's response): 3.0 min on 16 vCPUs (AMD EPYC).", "pydefect, finite-size charge corrections, 21 runs: 2 to 4 s each on 4 vCPUs, summing to 52 s.", "Its runs, timed or not, include those on the perfect crystal, and the semilocal search for the defect's structures."]}}